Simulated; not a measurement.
{"formula": "MnPd4Zn", "space_group": "C2/m", "property": "plasma frequency and Fermi velocity", "method": {"name": "r²SCAN", "program": "The DFT code and BoltzTraP2 26.3.1", "known_error": "In our tests on 28 metals, its plasma frequencies missed the measured ones by 13% in the median and were mostly too high, most of all in the magnets Fe and FeSn, at 1.7 and 2.6 times the measured."}, "notes": ["BoltzTraP2 interpolated the bands from 13987 irreducible k-points. The sums over the Fermi surface are at 300 K, without spin–orbit coupling, averaged over magnetic domains. The plasma frequency is Drude's, unscreened. All electrons are taken to have one mean free path λ, which isn't calculated. Correlations that make electrons heavier are left out.", "These are the figures of the magnetic order that is given, and can change much with that order.", "The remaining notes are on the crystal's structure and ground state.", "r²SCAN can give a metal moments that are too large, or that the real one lacks, and can choose the wrong order."], "values": {"plasma_frequency_eV": 5.22, "rms_fermi_velocity_1e5_m_per_s": 6.94, "resistivity_times_mean_free_path_1e-16_ohm_m2": 13.0, "lowest_plasma_frequency_eV": 5.05, "highest_plasma_frequency_eV": 5.52, "resistivity_times_mean_free_path_along_best_axis_1e-16_ohm_m2": 11.6, "resistivity_times_mean_free_path_along_worst_axis_1e-16_ohm_m2": 14.1}, "structure": {"cell": {"a": 10.835, "b": 2.888, "c": 5.792, "beta": 105.47}, "sites": [["Mn", "2a", 0, 0, 0], ["Pd", "4i", 0.3413, 0, 0.1743], ["Pd", "4i", 0.3445, 0, 0.6681], ["Zn", "2c", 0, 0, 0.5]], "relaxed_in": "r²SCAN", "starting_structure": "a calculated one from the Alexandria database"}, "ground_state": {"method": "r²SCAN", "program": "dft", "energy_above_hull_meV_per_atom": 29, "magnetic_order": "antiferromagnetic"}, "notes_on_the_results": {"notes": ["The plasma frequency is 5.52 eV at 7° from the normal to the bc plane, 5.08 at 7° from c and 5.05 along b, with a root mean square of 5.22. On their own k-mesh, these sums have 0.32 states per eV and atom at the Fermi level.", "The resistivity times λ is 11.6 × 10⁻¹⁶ Ω m² at 4° from the normal to the bc plane, 13.7 at 4° from c and 14.1 along b, with a harmonic mean of 13.0."]}, "run_times": {"this_property": ["r²SCAN single point with band energies, 57 runs (12 atoms, 560 k-points, spin-polarised): from 41 s (bands at 346 k-points) to 80 s (bands at 424 k-points) on 16 vCPUs, summing to 59 min.", "BoltzTraP2, band interpolation and Boltzmann transport, 3 runs (12 atoms, 14 bands): from 11 s (246 irreducible k-points) to 25 s (1,730 irreducible k-points) on 4 vCPUs (AMD EPYC), summing to 47 s.", "BoltzTraP2, band interpolation and Boltzmann transport, 2 runs (12 atoms, 14 bands): 1.9 min (4,942 irreducible k-points) and 11 min (13,987 irreducible k-points) on 32 vCPUs.", "Together these used 23 vCPU-hours."]}}